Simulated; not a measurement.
{"formula": "Ti3CoAu", "space_group": "Cmcm", "property": "plasma frequency and Fermi velocity", "method": {"name": "r²SCAN", "program": "The DFT code and BoltzTraP2 26.3.1", "known_error": "In our tests on 28 metals, its plasma frequencies missed the measured ones by 13% in the median and were mostly too high, most of all in the magnets Fe and FeSn, at 1.7 and 2.6 times the measured."}, "notes": ["BoltzTraP2 interpolated the bands from 600 irreducible k-points. The sums over the Fermi surface are at 300 K, without spin–orbit coupling. The plasma frequency is Drude's, unscreened. All electrons are taken to have one mean free path λ, which isn't calculated. Correlations that make electrons heavier are left out.", "These are the figures of the magnetic order that is given, and can change much with that order.", "The remaining notes are on the crystal's structure and ground state.", "r²SCAN puts the magnetic metals Cr, Fe and Co too low in energy beside many of their compounds, so one that has been made can seem unstable, most of all where that element is among its competing phases.", "r²SCAN can give a metal moments that are too large, or that the real one lacks, and can choose the wrong order."], "values": {"plasma_frequency_eV": 2.97, "rms_fermi_velocity_1e5_m_per_s": 2.75, "resistivity_times_mean_free_path_1e-16_ohm_m2": 17.5, "lowest_plasma_frequency_eV": 2.06, "highest_plasma_frequency_eV": 3.36, "resistivity_times_mean_free_path_along_best_axis_1e-16_ohm_m2": 14.3, "resistivity_times_mean_free_path_along_worst_axis_1e-16_ohm_m2": 32.0, "spin_polarisation_of_current_percent": 0}, "structure": {"cell": {"a": 4.157, "b": 18.216, "c": 4.1}, "sites": [["Ti", "4c", 0, 0.0513, 0.25], ["Ti", "4c", 0, 0.6661, 0.25], ["Ti", "4c", 0, 0.8352, 0.25], ["Co", "4c", 0, 0.2444, 0.25], ["Au", "4c", 0, 0.4433, 0.25]], "relaxed_in": "r²SCAN", "starting_structure": "a calculated one from the Alexandria database"}, "ground_state": {"method": "r²SCAN", "program": "dft", "energy_above_hull_meV_per_atom": 92, "magnetic_order": "ferrimagnetic"}, "notes_on_the_results": {"notes": ["The plasma frequency is 3.36 eV along c, 3.31 along a and 2.06 along b, with a root mean square of 2.97.", "The resistivity times λ is 14.3 × 10⁻¹⁶ Ω m² along a, 14.3 along c and 32.0 along b, with a harmonic mean of 17.5.", "The mean plasma frequency is 2.10 eV for the majority spin and 2.10 eV for the minority spin, which add in squares. In these sums the two spins have 0.41 and 0.28 states per eV and atom, with root-mean-square velocities of 2.53 and 3.05 × 10⁵ m/s. With one relaxation time, the current's spin polarisation is 0%."]}, "run_times": {"this_property": ["r²SCAN single point with band energies, 6 runs (10 atoms, 576 k-points, spin-polarised): from 26 s (bands at 102 k-points) to 66 s (bands at 238 k-points) on 16 vCPUs, summing to 4.3 min.", "BoltzTraP2, band interpolation and Boltzmann transport, 3 runs (10 atoms): from 5 s (21 bands, 102 irreducible k-points) to 8 s (21 bands, 600 irreducible k-points) on 4 vCPUs (Intel Xeon), summing to 18 s.", "Together these used 71 vCPU-minutes."]}}